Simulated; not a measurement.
{"formula": "Cs3(O2)2", "space_group": "Fdd2", "property": "magnetic ground state among collinear orders", "method": {"name": "r²SCAN+rVV10", "program": "dft", "known_error": "On insulators without a U in our tests, it told rightly whether a magnet has a net moment or is an antiferromagnet in 124 of 135, missed measured ordered moments by 0.4 μB on average, and gave an order to 9 of 22 that really have none. Its competing phases and elements may have used any of our builds. Put on one zero, their energies agreed within 0.13 meV per atom in nine of ten, but about one magnetic run in fifty ended in another state."}, "notes": ["The moments are spins alone, and a site's is that within a sphere whose radius is about 0.4 of its atom's shortest bond.", "A label such as O1 counts that element's sites, in the structure's order."], "caution": "Some of these results are doubtful; see the notes after them.", "structure": {"cell": {"a": 14.66, "b": 16.49, "c": 5.439}, "sites": [["Cs", "8a", 0, 0, 0], ["Cs", "16b", 0.007, 0.1606, 0.4765], ["O", "16b", 0.1011, 0.184, 0.9612], ["O", "16b", 0.105, 0.4861, 0.0432]], "relaxed_in": "r²SCAN+rVV10", "starting_structure": "a calculated one, made by putting other elements into a structure from the Materials Project or the Crystallography Open Database and relaxing it with the learned potential PET-OMat"}, "values": {"magnetic_order": "ferromagnetic", "kind_of_order_is_decided_in_this_method": false, "net_moment_μB_per_formula_unit": 1.0, "magnetisation_T": 0.071, "site_moments_μB": {"O1": 0.16, "O2": 0.19}, "list_of_orders": [{"order": "parallel spins", "energy_meV_per_magnetic_atom": 0}, {"order": "spins opposed in none of the O2–O2 pairs at 3.11 Å and 1/4 of the O1–O2 pairs at 3.98 Å", "energy_meV_per_magnetic_atom": 0.9}, {"order": "spins opposed in none of the O2–O2 pairs at 3.11 Å and 3/4 of the O1–O2 pairs at 3.98 Å", "energy_meV_per_magnetic_atom": 1.6}]}, "ground_state": {"method": "r²SCAN+rVV10", "program": "dft", "energy_above_hull_meV_per_atom": 2}, "notes_on_the_results": {"notes": ["By their coarse meshes of k-points, the list's energies can be several meV off.", "The magnetic order is undecided, since the lowest states are too close to rank with confidence. One of them has opposed spins and no net moment, and the values are for another.", "This is the lowest state found from ten collinear starts. The list's distances and energies, per O, are from rougher runs with fewer k-points, on the structure relaxed from parallel spins. With the full k-points, and relaxed only where that promised a gain, the best other state lies 0.9 meV per O higher. The gap depends on the order: in r²SCAN+rVV10 and on the same k-points, another state, with opposed spins and no net moment, has a gap of 0.27 eV. The list leaves out further states, from +1.8 up.", "In r²SCAN+rVV10, a gap as narrow as this crystal's is often half the real one, or less."]}}